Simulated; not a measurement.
{"formula": "SrLa2O4", "space_group": "Cmcm", "property": "Seebeck coefficient against doping and temperature", "of": {"carriers": "electrons"}, "method": {"name": "Boltzmann equation at a constant relaxation time, on HSE06's bands with spin–orbit coupling, as our own script fitted them to its levels and r²SCAN's", "program": "The DFT code and BoltzTraP2 26.3.1", "known_error": "In our only tests with gaps over 1 eV in r²SCAN, on three oxides and TiCoSb, whose gaps reach 2.2 eV, it fell short of all 14 measured coefficients, typically by a third. Our checks add no k-points between the lines that a note describes, so a value can occasionally be off by several times what they show, above all where many bands cross near an edge, as in a supercell."}, "notes": ["Each mass is that of one parabolic band with as many electrons and the same conductivity or Seebeck coefficient.", "The values without an axis are for grains of all orientations side by side.", "While one sign of carrier conducts, the coefficient depends on how the relaxation time changes with energy, and not on its length. The second set of values has scattering in proportion to the density of states, which in doped crystals missed measurements by more, nearly always falling short, and sometimes had the wrong sign.", "The highest power factor is sought among the dopings of 10¹⁷ to 10²¹ per cm³ that give the coefficient the carriers' own sign, and leave the Fermi level within 0.5 eV of the gap.", "Doping only moves the Fermi level in the static crystal's bands, which is crude at 10²¹ per cm³. Phonon drag and polarons are left out, and whether the crystal can be so doped or so heated isn't calculated.", "The remaining notes are on the crystal's structure and ground state.", "The gap in r²SCAN is typically 20 to 30% too narrow, by our tests."], "caution": "The crystal's structure or ground state is in some doubt; see the notes after the results.", "structure": {"cell": {"a": 3.558, "b": 11.897, "c": 11.508}, "sites": [["Sr", "4c", 0, 0.113, 0.25], ["La", "8f", 0, 0.3682, 0.075], ["O", "4a", 0, 0, 0], ["O", "4c", 0, 0.4705, 0.25], ["O", "8f", 0, 0.2667, 0.6112]], "relaxed_in": "r²SCAN", "starting_structure": "a calculated one from the Materials Project"}, "values": {"net_doping_per_cm3": [1e+18, 1e+19, 1e+20, 1e+21], "seebeck_coefficient_microvolt_per_K": {"300 K": [-475, -280, -111, -28], "600 K": [-566, -369, -182, -54], "900 K": [-620, -422, -230, -78]}, "seebeck_coefficient_with_scattering_by_density_of_states_microvolt_per_K": {"300 K": [-431, -238, -79, -9], "600 K": [-518, -322, -140, -26], "900 K": [-569, -372, -182, -44]}, "seebeck_coefficient_by_axis_microvolt_per_K": {"a": {"300 K": [-476, -281, -111, -31], "600 K": [-568, -371, -185, -61], "900 K": [-625, -427, -236, -88]}, "b": {"300 K": [-475, -280, -110, -28], "600 K": [-565, -368, -181, -55], "900 K": [-619, -421, -230, -77]}, "c": {"300 K": [-474, -279, -110, null], "600 K": [-562, -364, -176, null], "900 K": [-607, -409, -215, null]}}, "conductivity_over_relaxation_time_1e18_per_ohm_m_s": {"300 K": [0.034, 0.34, 3.4, 30], "600 K": [0.034, 0.34, 3.4, 30], "900 K": [0.033, 0.33, 3.3, 29]}, "conductivity_over_relaxation_time_by_axis_1e18_per_ohm_m_s": {"a": {"300 K": [0.049, 0.49, 4.9, 47], "600 K": [0.049, 0.49, 4.8, 47], "900 K": [0.048, 0.48, 4.8, 47]}, "b": {"300 K": [0.035, 0.35, 3.4, 31], "600 K": [0.034, 0.34, 3.4, 30], "900 K": [0.033, 0.33, 3.3, 30]}, "c": {"300 K": [0.019, 0.19, 1.9, null], "600 K": [0.019, 0.19, 1.8, null], "900 K": [0.018, 0.18, 1.7, null]}}, "fermi_level_above_the_conduction_band_bottom_eV": {"300 K": [-0.08, -0.01, 0.08, 0.39], "600 K": [-0.21, -0.09, 0.06, 0.38], "900 K": [-0.36, -0.18, 0.02, 0.37]}, "conductivity_mass_in_electron_masses": {"300 K": [0.82, 0.82, 0.83, 0.93], "600 K": [0.83, 0.83, 0.84, 0.94], "900 K": [0.85, 0.85, 0.86, 0.96]}, "seebeck_mass_in_electron_masses": {"300 K": [0.87, 0.87, 0.88, 0.93], "600 K": [0.88, 0.88, 0.88, 0.92], "900 K": [0.89, 0.89, 0.89, 0.91]}, "highest_power_factor_over_relaxation_time_1e10_W_per_m_K2_s": {"300 K": 4.2, "600 K": 12, "900 K": 21}, "doping_at_that_power_factor_per_cm3": {"300 K": 7e+19, "600 K": 2e+20, "900 K": 4e+20}, "seebeck_coefficient_at_that_power_factor_microvolt_per_K": {"300 K": -129, "600 K": -131, "900 K": -137}, "gap_of_these_bands_eV": 4.05}, "ground_state": {"method": "r²SCAN", "program": "dft", "energy_above_hull_meV_per_atom": 78, "magnetic_order": "none"}, "notes_on_the_results": {"notes": ["The bands are r²SCAN's, corrected by a fit to HSE06's own levels at 39 k-points. Near the edges the fit misses a point that is left out of it by about 2 meV, on average.", "The bands have a gap of 4.05 eV, against a gap of 3.11 eV in r²SCAN with spin–orbit coupling. HSE06 places f bands only roughly, so these results would be unreliable if the narrow f bands of La lay near a band edge, which this calculation doesn't tell.", "Within 0.3 eV of their bottom, the conduction bands have minima at the zone-boundary point k = (0, 1, 0) (one valley). Here k is in the reciprocal axes of the conventional cell. Valleys with a barrier of under 15 meV between them count as one. Where two bands cross, the interpolation can make the crossing look like a valley.", "The sums count the calculated bands' states within 1.2 eV of the band edges, with BoltzTraP2's limit on the Fermi function's argument (fd._FD_XMAX) set to 60. For the second set, our script finds the mean squared velocity at each energy in bins of 0.005 meV, on up to eight randomly shifted k-meshes.", "BoltzTraP2 interpolated the bands from 999 k-points that symmetry leaves distinct, and misses further points near the edges by about 1 meV. The crystal's lattice planes lie up to 11.5 Å apart, so each k-point near a band edge was put on a line of 16 across the zone, at right angles to those planes. As a check, the sums were repeated with lines of half as many, and with a Fourier series that is smoother from one line to the next, each time with other random shifts. That changes the given tables of Seebeck coefficients and conductivities by 3% or less, with a coefficient's size taken as at least 86 μV/K and at most 500. Any that it changes by over 5%, or doesn't give, is null, as is an axis's coefficient wherever its conductivity is. So is any mass or power factor that rests on one, or itself changes by over 10%, or whose best doping isn't settled.", "The remaining notes are on the crystal's structure and ground state.", "Another structure of this formula, one from the Materials Project in space group Pnma, lies 35 meV per atom below the crystal."]}, "run_times": {"this_property": ["r²SCAN+SOC single point with band energies, 6 runs (14 atoms, 48 k-points): from 12 s (bands at 13 k-points) to 2.5 min (bands at 104 k-points) on 16 vCPUs, summing to 4.9 min.", "Gaussian-process model of a hybrid's correction to the bands, 3 runs: 2 to 3 s each on 4 vCPUs (AMD EPYC), summing to 7 s.", "HSE06+SOC single point with band energies, 2 runs (14 atoms, 20 k-points, light settings): 57 s (bands at 12 k-points) and 3.3 min (bands at 18 k-points) on 16 vCPUs.", "r²SCAN+SOC single point with band energies, 6 runs (14 atoms, 48 k-points): from 56 s (bands at 127 k-points) to 2.6 min (bands at 128 k-points) on 16 vCPUs (Intel Xeon), summing to 10 min.", "BoltzTraP2, band interpolation and Boltzmann transport, 3 runs (14 atoms, 15 bands): from 30 s (551 irreducible k-points) to 41 s (999 irreducible k-points) on 4 vCPUs (Intel Xeon), summing to 1.8 min.", "BoltzTraP2, band interpolation and search for valleys (14 atoms, 15 bands, 239 irreducible k-points): 4 s on 4 vCPUs (Intel Xeon).", "Together these used 5.4 vCPU-hours."]}}